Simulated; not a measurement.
{"formula": "C28H28CdCl2N8", "space_group": "P-1", "property": "orbital make-up of the electronic states", "method": {"name": "r²SCAN+rVV10, with Löwdin's projections of the states", "program": "our DFT code", "known_error": "In our tests on 61 crystals, our DFT code and VASP agreed within 0.05 eV on a centre and 1 point on a share nine times in ten, but another choice of orbitals often changes a share by 10 to 60% of itself, and typically moves a centre by 0.1 eV, or by 0.3 for an early metal's d and 0.7 for a metal's p."}, "notes": ["Our DFT code projects the states on free atoms' orbitals, made orthogonal by Löwdin's method, and our own script averages over energy, so counts and shares are approximate.", "A shell's centre is the mean energy of the middle 80% of its filled states, over all its element's atoms, and its marks are the means around their 10% and 90% points. Its count includes its share of the bonds, so a formally empty shell has one too.", "What a shell has below the lowest energy that is counted, as in the 2s bands of N, O and F, is left out, so its count can be short.", "In our tests against measurement (in arXiv:1505.05245 and arXiv:2007.11150), r²SCAN put the d states of Zn and Cd 1.6 to 3.2 eV too high.", "Energies are from the valence-band top, and states are counted down to −12 eV, or −17 for Cd 4d. A shell may have gaps between its marks, so its centre is a mean and needn't be a level. Weight in a distant band can pull a mark far out, and the centre too.", "The shares of the highest filled and the lowest empty state are means over any states that are degenerate with them. Those within 0.3 eV can differ, since a flatter band nearby can outweigh that state.", "The rest of the states lies in shells that aren't named, such as most elements' outer s, or in no orbital, as between the atoms. Most metals' empty p shells aren't projected on, so their neighbours' counts and shares take in part of that weight.", "The remaining notes are on the crystal's structure and ground state.", "The gap in r²SCAN+rVV10 is typically 20 to 30% too narrow, by our tests."], "structure": {"cell": {"a": 7.772, "b": 8.842, "c": 11.107, "alpha": 110.57, "beta": 91.05, "gamma": 108.95}, "sites": [["Cd", "1a", 0, 0, 0], ["C", "2i", 0.01, 0.2075, 0.3149], ["C", "2i", 0.0433, 0.3039, 0.8645], ["C", "2i", 0.0568, 0.6064, 0.1618], ["C", "2i", 0.0773, 0.708, 0.5937], ["C", "2i", 0.2231, 0.7877, 0.7898], ["C", "2i", 0.2338, 0.8125, 0.1052], ["C", "2i", 0.3019, 0.0668, 0.5174], ["C", "2i", 0.3591, 0.6266, 0.6073], ["C", "2i", 0.369, 0.14, 0.6499], ["C", "2i", 0.3919, 0.6319, 0.3838], ["C", "2i", 0.3928, 0.635, 0.1591], ["C", "2i", 0.3914, 0.1415, 0.4342], ["C", "2i", 0.4563, 0.7058, 0.5165], ["C", "2i", 0.4757, 0.71, 0.3002], ["N", "2i", 0.0686, 0.8248, 0.1003], ["N", "2i", 0.0818, 0.8412, 0.8068], ["N", "2i", 0.2243, 0.7048, 0.6621], ["N", "2i", 0.2324, 0.6818, 0.1413], ["H", "2i", 0.0189, 0.4938, 0.1868], ["H", "2i", 0.0519, 0.6538, 0.489], ["H", "2i", 0.1313, 0.1783, 0.3284], ["H", "2i", 0.1879, 0.3256, 0.8631], ["H", "2i", 0.1812, 0.9501, 0.4787], ["H", "2i", 0.2752, 0.5112, 0.3444], ["H", "2i", 0.2879, 0.4876, 0.5564], ["H", "2i", 0.3011, 0.0799, 0.7147], ["H", "2i", 0.3282, 0.8058, 0.8639], ["H", "2i", 0.3561, 0.8953, 0.0846], ["H", "2i", 0.3438, 0.0816, 0.3302], ["H", "2i", 0.3482, 0.4941, 0.1209], ["H", "2i", 0.4552, 0.648, 0.6897], ["H", "2i", 0.4906, 0.6837, 0.1003], ["Cl", "2i", 0.3513, 0.1978, 0.0726]], "relaxed_in": "r²SCAN+rVV10", "starting_structure": "a measured one from the Crystallography Open Database"}, "values": {"filled_shells": {"Cd 4d": {"electrons_per_atom": 10.0, "centre_eV": -5.95, "lower_mark_eV": -6.3, "upper_mark_eV": -4.6}, "C 2p": {"electrons_per_atom": 2.8, "centre_eV": -4.67, "lower_mark_eV": -9.2, "upper_mark_eV": -0.6}, "N 2p": {"electrons_per_atom": 3.4, "centre_eV": -4.48, "lower_mark_eV": -9.5, "upper_mark_eV": -1.0}, "H 1s": {"electrons_per_atom": 0.7, "centre_eV": -5.81, "lower_mark_eV": -9.4, "upper_mark_eV": -3.2}, "Cl 3p": {"electrons_per_atom": 5.7, "centre_eV": -0.64, "lower_mark_eV": -1.8, "upper_mark_eV": -0.2}}, "shares_within_0.3_eV_of_the_valence_band_top_percent": {"C 2p": 64, "Cl 3p": 25, "N 2p": 8, "Cd 4d": 2, "the rest": 2}, "shares_within_0.3_eV_of_the_conduction_band_bottom_percent": {"C 2p": 85, "N 2p": 3, "H 1s": 3, "the rest": 9}, "shares_of_the_highest_filled_state_percent": {"C 2p": 84, "Cl 3p": 8, "N 2p": 6, "Cd 4d": 1, "the rest": 1}, "shares_of_the_lowest_empty_state_percent": {"C 2p": 82, "N 2p": 4, "H 1s": 3, "the rest": 11}}, "ground_state": {"method": "r²SCAN+rVV10", "program": "our DFT code", "energy_above_hull_meV_per_atom": 188, "magnetic_order": "none"}, "run_times": {"this_property": ["Our DFT code, r²SCAN+rVV10 single point with density of states (67 atoms, 48 k-points, 336-point k-mesh for the density of states): 2.8 min on 16 vCPUs (AMD EPYC)."]}}